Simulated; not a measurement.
{"formula": "RuO2", "space_group": "P4_2/mnm", "property": "the optical frequencies, with the atoms that move in each", "method": {"name": "lattice dynamics at Γ, starting from the crystal as relaxed in AM05", "program": "VASP 6.6.1", "run_in": "AM05", "as_run": ["VASP calculated the vibrations at Γ from displacements in AM05, for the relaxed crystal."], "in_general": "The harmonic frequencies at the zone centre of the primitive cell are calculated in the ground state's own method and magnetic order, for a metal or an insulator. They leave out the longitudinal shift, anharmonicity and the rest of the zone, so they can't show that a crystal is stable. Against 15 or more crystals' measurements, r²SCAN's and HSE06's highest frequency was typically 2 or 3% off, more if soft. Our DFT code gives the force constants, or VASP the forces on displaced atoms, from which our own scripts take them. The scripts impose the crystal's symmetry and the acoustic sum rule, and find the modes."}, "notes": ["VASP calculated the vibrations at Γ from displacements in AM05, for the relaxed crystal."], "values": {"lowest_optical_vibration_at_Γ_in_cm⁻¹": 184, "highest_vibration_at_Γ_without_the_longitudinal_shift_in_cm⁻¹": 709}, "structure": {"cell": {"a": 4.47, "c": 3.086}, "sites": [["Ru", "2a", 0, 0, 0], ["O", "4f", 0.3062, 0.3062, 0]], "relaxed_in": "AM05", "starting_structure": "a measured one from the Crystallography Open Database"}, "notes_on_the_results": {"notes": ["Optical vibrations at Γ in cm⁻¹, each with the element that has the largest share of its kinetic energy: 184 (100% O), 190 (92% Ru), 282 (×2, 97% Ru), 419 (100% O), 431 (×2, 83% O), 507 (×2, 100% O), 559 (76% O), 592 (92% O), 618 (100% O), 636 (×2, 90% O), 709 (100% O).", "Each element's frequency in cm⁻¹, if one of its atoms moved in every primitive cell, all in step, with the other atoms held, as a root mean square over sites and directions: Ru 269 and O 517. That leaves out the forces between an atom and its own copies, the nearest 3.1 Å away, so an atom that moved alone could be far faster. The root mean square of all the frequencies at Γ, with the three acoustic ones as zero, is 450 cm⁻¹."]}, "run_times": {"this_calculation": ["VASP, AM05 forces in one displaced cell for Γ phonons, 5 runs (6 atoms, 1,408 k-points): 67 s to 3.6 min each on 16 vCPUs, summing to 9.3 min."]}}